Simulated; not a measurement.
{"material": "AlN with Lu on 8.33% of the cation sites, as a (0001) film at +1% biaxial strain", "series": ["AlN with 4 X on cation sites, in a cell of 48 formula units, as a film at +1% strain: the element X changes", "AlN with 4 Lu on cation sites, in a cell of 48 formula units, as a film: the strain changes", "AlN with n Lu on cation sites, in a cell of 48 formula units, as a film at +1% strain: the number n changes"], "method": "Plane-wave PAW DFT in our DFT code, with static nuclei, in a neutral periodic cell of 48 formula units, Al44Lu4N48. Structures were searched with the learned potential PET-MAD, which also proposed the steps, and relaxed on r²SCAN+rVV10's forces at the k-point (¼, ¼, ¼). Values in r²SCAN, PBEsol and LDA are each relaxed again in that functional, on its own lattice, and HSE06's are single points on the r²SCAN+rVV10 structures. Energies, gaps and charges are taken on four k-points that include Γ, after a search for lower electronic states, which also tries spin in the main method, and in the others if the gap is narrow. A gap is between the last filled and the first empty level there, a defect's included. The smooth cutoff is centred at 570 eV, or 510 eV in HSE06. The film is a bulk cell with no surfaces, whose plane is held at this strain from the same composition's stress-free wurtzite phase (positive is tensile). Its height is free. The cations are in one fixed quasi-random arrangement. Coordinations are Hoppe's effective ones, with their weighted bond lengths. The layered structure is the wurtzite's own cell, relaxed with each column's mean buckling held at zero, so it needn't be a minimum. Two cells' levels are lined up by the mean electrostatic potential at their N atoms. There is no vibrational, surface or interface energy.", "known_errors": ["The checks against measurements give mean differences, for r²SCAN+rVV10 unless another method is named. Our marks were set beforehand. A value's is in brackets, and changes between compositions or stresses have to be within 50% of their size, with 80% going the right way.", "The lattice constant a, against AlScN and GaScN films: 0.8% off on 13 values (mark 1%); the changes are 31% off; 9 of 9 go the right way. This met our marks.", "The ratio c/a, against AlScN, AlBN, GaScN and ZnMgO films: 0.9% off on 20 values (mark 1.5%); the changes are 33% off; 12 of 12 go the right way. This met our marks.", "The HSE06 gap, against AlScN, AlBN, AlYN and ZnMgO films: 12% off on 13 values (mark 10%); the changes are 39% off; 7 of 8 go the right way. This missed our marks.", "The dopant's share past which rock salt is lower than wurtzite, against where it first appears in films: 33% off on 4 values (mark 25%). This missed our marks. It's 49% against 35 to 40% in AlScN, 37% against 58% in ZnMgO, and 19% against 30% in AlCrN.", "Other dopants weren't checked, nor the effects of vacancies or strain.", "VASP's r²SCAN+rVV10 differs by 1% on 7 energies (of 339 meV per formula unit on average).", "In undoped crystals, on 33 energies (of 350 meV per formula unit on average), the differences from the RPA are 3% for r²SCAN+rVV10, 5% for r²SCAN, 9% for PBEsol, 6% for LDA and 4% for HSE06.", "A doped cell's stress-free phases are searched twice, the second time harder. So a lower form may remain.", "Another quasi-random arrangement of the dopants changed 36 energies between phases by 5% on average, and 27 meV per formula unit at most."], "energy_over_the_wurtzite_phase_meV_per_formula_unit": {"layered hexagonal (held flat)": {"r²SCAN+rVV10": 328.3, "r²SCAN": 335.0, "PBEsol": 290.3, "LDA": 293.9, "HSE06": 330.7, "methods_agree_on_the_sign": "yes"}}, "lowest_of_these": {"r²SCAN+rVV10": "wurtzite", "r²SCAN": "wurtzite", "PBEsol": "wurtzite", "LDA": "wurtzite", "HSE06": "wurtzite"}, "changes": {"from": "AlN with Lu on 8.33% of the cation sites, as a (0001) film at 0% biaxial strain", "the layered hexagonal (held flat) phase's energy over the wurtzite phase's, in meV per formula unit": {"r²SCAN+rVV10": -73.7, "r²SCAN": -72.2, "PBEsol": -71.7, "LDA": -75.0, "HSE06": -72.4, "methods_agree_on_the_sign": "yes"}, "the wurtzite phase's gap, in eV": {"r²SCAN+rVV10": -0.09, "r²SCAN": -0.09, "PBEsol": -0.09, "LDA": -0.09, "HSE06": -0.11, "methods_agree_on_the_sign": "yes"}, "the wurtzite phase's last filled and first empty levels, in eV": {"HSE06": [0.04, -0.08]}}, "phases": {"wurtzite": {"search": "PET-MAD relaxed 17 starts, of which 17 kept this phase, and r²SCAN+rVV10 refined 1.", "r²SCAN+rVV10": {"a_A": 3.188, "c_A": 4.973, "c_over_a": 1.56, "mean_u": 0.3875, "least_and_most_buckling_of_a_column_A": [0.42, 0.61], "volume_per_cation_site_A3": 21.88, "by_element": {"Al": {"coordination": 4.0, "bond_A": 1.906, "bader_charge_e": 2.5}, "Lu": {"coordination": 4.0, "bond_A": 2.149, "bader_charge_e": 1.94}, "N": {"coordination": 3.9, "bond_A": 1.914, "bader_charge_e": -2.45}}, "mean_stress_in_the_plane_GPa": 4.1}, "r²SCAN": {"a_A": 3.192, "c_A": 4.982}, "PBEsol": {"a_A": 3.196, "c_A": 4.976}, "LDA": {"a_A": 3.171, "c_A": 4.935}, "gap_eV": {"r²SCAN+rVV10": 4.32, "r²SCAN": 4.33, "PBEsol": 3.62, "LDA": 3.88, "HSE06": 5.07}}, "layered hexagonal (held flat)": {"r²SCAN+rVV10": {"a_A": 3.188, "c_A": 4.421, "c_over_a": 1.387, "mean_u": 0.5, "least_and_most_buckling_of_a_column_A": [0.0, 0.0], "volume_per_cation_site_A3": 19.46, "by_element": {"Al": {"coordination": 3.7, "bond_A": 1.855, "bader_charge_e": 2.52}, "Lu": {"coordination": 4.6, "bond_A": 2.11, "bader_charge_e": 1.9}, "N": {"coordination": 3.6, "bond_A": 1.864, "bader_charge_e": -2.47}}, "mean_stress_in_the_plane_GPa": -24.9}, "r²SCAN": {"a_A": 3.192, "c_A": 4.436}, "PBEsol": {"a_A": 3.196, "c_A": 4.417}, "LDA": {"a_A": 3.171, "c_A": 4.367}, "gap_eV": {"r²SCAN+rVV10": 3.31, "r²SCAN": 3.36, "PBEsol": 2.78, "LDA": 2.73, "HSE06": 4.07}, "last_filled_and_first_empty_levels'_shifts_from_the_wurtzite_phase_eV": {"HSE06": [1.39, 0.39]}}}, "r²SCAN+rVV10_structure_of_the_wurtzite_phase": {"cell_A": [[9.564, 0.0, 0.0], [0.0, 11.043, 0.0], [0.0, 0.0, 9.946]], "fractional_positions": {"Al": "0.9990 0.0022 0.0003; 0.1650 0.2503 0.9992; 0.0011 0.1665 0.2510; 0.1574 0.4144 0.2468; 0.9941 0.9994 0.5013; 0.1603 0.2519 0.5008; 0.9997 0.1671 0.7499; 0.1622 0.4185 0.7541; 0.9984 0.5008 0.0000; 0.1643 0.7495 0.0005; 0.0029 0.6674 0.2509; 0.1588 0.9155 0.2459; 0.9936 0.4981 0.5016; 0.1592 0.7537 0.5012; 0.0006 0.6658 0.7500; 0.1630 0.9166 0.7562; 0.3322 0.0002 0.0032; 0.5006 0.2467 0.0050; 0.3300 0.1722 0.2473; 0.5069 0.4079 0.2499; 0.5062 0.2444 0.4965; 0.3312 0.1614 0.7543; 0.3315 0.5013 0.0089; 0.4955 0.7529 0.9952; 0.3289 0.6784 0.2483; 0.5026 0.9195 0.2461; 0.5056 0.7535 0.5062; 0.3274 0.6709 0.7527; 0.5008 0.9175 0.7550; 0.6687 0.0003 0.9997; 0.8343 0.2488 0.0004; 0.6700 0.1635 0.2500; 0.8363 0.4105 0.2511; 0.6740 0.9973 0.5005; 0.8335 0.2484 0.5000; 0.6688 0.1600 0.7499; 0.8387 0.4156 0.7517; 0.6694 0.4949 0.0014; 0.8398 0.7536 0.9975; 0.8385 0.9205 0.2503; 0.6780 0.4994 0.5038; 0.8353 0.7507 0.5051; 0.6719 0.6699 0.7529; 0.8357 0.9174 0.7513", "Lu": "0.3322 0.9994 0.4899; 0.4995 0.4133 0.7451; 0.3293 0.5034 0.4795; 0.6669 0.6682 0.2419", "N": "0.9998 0.0047 0.1902; 0.1638 0.2508 0.1891; 0.9985 0.1638 0.4439; 0.1411 0.4083 0.4345; 0.0001 0.0015 0.6940; 0.1672 0.2508 0.6950; 0.0000 0.1672 0.9411; 0.1662 0.4175 0.9477; 0.9963 0.5017 0.1906; 0.1633 0.7501 0.1900; 0.9981 0.6634 0.4445; 0.1426 0.9104 0.4346; 0.9997 0.4995 0.6940; 0.1629 0.7537 0.6940; 0.0008 0.6656 0.9406; 0.1648 0.9167 0.9482; 0.3303 0.0027 0.2012; 0.5015 0.2437 0.1947; 0.3306 0.1885 0.4356; 0.5234 0.4079 0.4457; 0.3301 0.9957 0.7079; 0.4997 0.2258 0.6860; 0.3327 0.1670 0.9467; 0.4971 0.4153 0.9615; 0.3332 0.5016 0.2087; 0.4819 0.7616 0.1817; 0.3332 0.6948 0.4381; 0.5230 0.9098 0.4354; 0.3142 0.5103 0.6959; 0.4999 0.7505 0.6999; 0.3306 0.6664 0.9448; 0.5007 0.9198 0.9453; 0.6701 0.9995 0.1902; 0.8360 0.2464 0.1926; 0.6714 0.1614 0.4413; 0.8345 0.4134 0.4425; 0.6693 0.9955 0.6935; 0.8324 0.2491 0.6927; 0.6673 0.1667 0.9426; 0.8352 0.4143 0.9424; 0.6708 0.4807 0.1890; 0.8538 0.7612 0.1864; 0.6689 0.6655 0.4591; 0.8346 0.9147 0.4430; 0.6865 0.5083 0.6938; 0.8371 0.7529 0.6970; 0.6680 0.6667 0.9510; 0.8345 0.9188 0.9415"}}, "run_times": ["one phase's search with PET-MAD, and its r²SCAN+rVV10 relaxations in our DFT code (96 atoms): 211 s on 4 vCPUs (AMD EPYC).", "one phase's search with PET-MAD, and its r²SCAN+rVV10 relaxations in our DFT code (96 atoms): 113 s on 8 vCPUs (AMD EPYC).", "one phase's r²SCAN+rVV10 relaxations in our DFT code as a clamped film, with starts and steps from PET-MAD (96 atoms): 113 s on 8 vCPUs (AMD EPYC).", "one route's r²SCAN+rVV10 relaxations and elastic bands in our DFT code, with starts and steps from PET-MAD (96 atoms): 665 s on 8 vCPUs (Intel Xeon).", "r²SCAN+rVV10 single points in our DFT code, with a search for lower electronic states and Bader charges (96 atoms): 314 s on 8 vCPUs (AMD EPYC).", "the phases, bands and saddle relaxed again in r²SCAN, in our DFT code, with steps from PET-MAD (96 atoms): 412 s on 8 vCPUs (Intel Xeon).", "r²SCAN single points in our DFT code, with a search for lower electronic states (96 atoms): 211 s on 8 vCPUs (Intel Xeon).", "the phases, bands and saddle relaxed again in PBEsol, in our DFT code, with steps from PET-MAD (96 atoms): 590 s on 8 vCPUs (AMD EPYC).", "PBEsol single points in our DFT code, with a search for lower electronic states (96 atoms): 60 s on 8 vCPUs (Intel Xeon).", "the phases, bands and saddle relaxed again in LDA, in our DFT code, with steps from PET-MAD (96 atoms): 443 s on 8 vCPUs (Intel Xeon).", "LDA single points in our DFT code, with a search for lower electronic states (96 atoms): 64 s on 8 vCPUs (Intel Xeon).", "HSE06 single points in our DFT code, with a search for lower electronic states (96 atoms): 24 s on one H100."]}